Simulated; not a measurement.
{"formula": "Ca3Cr2Si3O12", "space_group": "Ia-3d", "property": "the elastic constants, and the bulk, shear and Young's moduli", "method": {"name": "small strains, starting from the crystal as relaxed in vdW-DF2", "program": "VASP 6.6.1", "run_in": "vdW-DF2", "as_run": ["VASP strained the relaxed crystal, in vdW-DF2."], "in_general": "The cell is strained slightly along each independent direction, its atoms are relaxed, and the elastic constants are read from the stresses, in the ground state's own method and magnetic order. The moduli are Hill's means for a dense polycrystal at 0 K. They say how a perfect crystal gives at first, and nothing of when it yields or breaks. Our DFT code, VASP or ABINIT gives the forces and stresses, and our own scripts fit the constants to them. Outside our DFT code they also relax the atoms, and they correct VASP's stress for its cutoff."}, "notes": ["VASP strained the relaxed crystal, in vdW-DF2."], "structure": {"cell": {"a": 12.243}, "sites": [["Ca", "24c", 0.125, 0, 0.25], ["Cr", "16a", 0, 0, 0], ["Si", "24d", 0.375, 0, 0.25], ["O", "96h", 0.0392, 0.0477, 0.6552]], "relaxed_in": "vdW-DF2", "starting_structure": "a measured one from the Crystallography Open Database"}, "values": {"bulk_modulus_in_GPa": 140, "shear_modulus_in_GPa": 85, "Young's_modulus_in_GPa": 212}, "notes_on_the_results": {"notes": ["Elastic constants in GPa (atoms relaxed under strains of about 1%): C₁₁ = 270, C₁₂ = 74.6, C₄₄ = 77.1.", "A polycrystal, by Hill's mean: bulk modulus 140 GPa, shear modulus 84.8 GPa, Young's modulus 212 GPa, Poisson's ratio 0.25."]}, "run_times": {"this_calculation": ["The learned potential PET-OMat, finite-difference Hessian to precondition DFT's relaxation, 3 runs (80 atoms): 19 to 32 s each on 4 vCPUs (AMD EPYC), summing to 81 s.", "VASP, vdW-DF2 relaxation in a fixed cell for the elastic constants, 3 runs (80 atoms, 3×3×3 k-mesh, spin-polarised): from 25 min (2 steps) to 97 min (3 steps) on 32 vCPUs, summing to 3.0 h.", "Together these used 98 vCPU-hours."]}}